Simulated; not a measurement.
{"formula": "Pb2TeI2", "space_group": "P-3m1", "property": "band gap", "method": {"name": "HSE06, without phonons or spin–orbit coupling, but for the values that name the coupling", "program": "dft", "known_error": "In our tests on ten halides of Tl or Pb, HSE06 without spin–orbit coupling missed the measured gap by 0.3 eV on average, either way."}, "notes": ["The change that spin–orbit coupling makes to the gap is from HSE06 made self-consistent with it.", "In our tests on five halides of Tl or Pb, HSE06's gap with the coupling was 0.4 to 1.0 eV narrower than the measured one."], "caution": "The crystal's structure or ground state is in some doubt; see the notes after the results.", "values": {"band_gap_eV": 2.0, "gap_type": "direct", "valence_top_at": "Γ", "conduction_bottom_at": "Γ", "least_direct_gap_eV": 2.0, "band_gap_with_spin_orbit_eV": 1.09, "least_direct_gap_with_spin_orbit_eV": 1.09}, "structure": {"cell": {"a": 4.573, "c": 10.83}, "sites": [["Pb", "2d", "1/3", "2/3", 0.1746], ["Te", "1a", 0, 0, 0], ["I", "2d", "1/3", "2/3", 0.6524]], "relaxed_in": "r²SCAN+rVV10", "starting_structure": "a calculated one, made by putting other elements into a structure from the Materials Project or the Crystallography Open Database and relaxing it with the learned potential PET-OMat"}, "ground_state": {"method": "r²SCAN+rVV10", "program": "dft", "energy_above_hull_meV_per_atom": 8, "band_gap_eV": 1.78, "band_gap_with_spin_orbit_eV": 0.9, "magnetic_order": "none"}, "notes_on_the_results": {"notes": ["The remaining notes are on the crystal's structure and ground state.", "The crystal's relaxation moved far from the starting structure."]}, "run_times": {"this_property": ["HSE06 single point with band energies (5 atoms, 75 k-points, bands at 4 k-points): 12 s on 16 vCPUs (AMD EPYC).", "HSE06 single point (5 atoms, 36 k-points): 5 s on 16 vCPUs (AMD EPYC).", "HSE06+SOC single point (5 atoms, 36 k-points): 47 s on 16 vCPUs (Intel Xeon).", "Together these used 17 vCPU-minutes."]}}